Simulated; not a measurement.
{"defect": "a dangling bond on N, backed by three Ga", "passivant": "H", "place": "1.0 Å into the GaN from interface 2, the N face, (000-1), of GaN under Si₃N₄", "stack": "Si₃N₄ on the polar faces of GaN", "series": ["one dangling bond's passivants (at H174, a dangling bond on N, backed by three Ga) in a stack of Si₃N₄ on the polar faces of GaN, by the passivant", "H on the dangling bonds in a stack of Si₃N₄ on the polar faces of GaN", "H, at the dangling bond that H174 leaves in a stack of Si₃N₄ on the polar faces of Al₀.₂₅Ga₀.₇₅N, and in stacks of the same bonding, by the channel's share of Al"], "model": "The clean cell has 292 atoms and is 11.5 × 11.5 Å in the plane. It repeats 12 Å of GaN and 11 Å of amorphous Si₃N₄, with no vacuum. In the plane the GaN has r²SCAN's lattice constant (a = 3.184 Å). The film is one small network of about 3.0 g/cm³, which stands in for the glass. 10% of its atoms are H, which its band edges and permittivity leave out. Interface 1 has 13 Ga–N bonds to the film. Interface 2 has seven N–Si bonds to the film, with three threefold N atoms left unbonded to it. Both faces' bonding was chosen by counting electrons, to fill every bond and to offset the crystal's polarisation. In r²SCAN the highest filled level, which lies mostly on N in the film, is 0.4 eV over the channel's valence edge. The cell has one twofold N atom, five fourfold N atoms and one fivefold Si atom. The cell is one of 48 networks that were annealed by switching bonds under a model of springs, with 21 H atoms on chosen sorts of site. The learned potential PET-MAD relaxed the lowest, and r²SCAN chose among eight for a low energy, a clean gap, a small field in the channel and a usual density. The cell was aged until 47 anneals and pushes with PET-MAD proposed nothing that r²SCAN put 0.01 eV lower. r²SCAN then relaxed its atoms and its period. A real interface has many local structures, and this is only one.", "method": "Plane-wave PAW DFT in our DFT code, with waves that fade out about a cutoff of 510 eV and end at 561, the one k-point (¼, ¼, ¼) and 0.01 eV of Gaussian smearing. The meta-GGA r²SCAN and the screened hybrid HSE06 each relaxed all the atoms, at a fixed lattice. The learned potential PET-MAD, which knows no charge, relaxed 12 starts of the bare defect and 13 with the passivant, and proposed their forms. Rough neutral single points, and then the relaxed states' orbitals, suggested which charges could be stable with the Fermi level between about 0.0 and 4.7 eV on HSE06's scale below. No charge past ±4 was tried, nor past ±2 in a cell that differs from the clean one only by an O atom or an added H. r²SCAN relaxed the likeliest forms, and any that were built by rule, with the charge +1, 0 or −1 when bare and 0 with the passivant. In each charge that the passivated one held, it also relaxed any new form among the lowest two that another learned potential found from those forms and 32 or more distortions. HSE06 relaxed the lowest of them, and further starts. Each charge's lowest state was then solved again with a free spin and a search for lower electronic states. A charge counts only if it stays at the defect, and its periodic images are removed by this study's own solution of Komsa and Pasquarello's model for layered dielectrics. The single points are only of the charges that HSE06 holds. So small a cell can't show a shallow level. A layer's band edges are calculated apart, in the same functional on a k-mesh, and lined up by the potential at its inner atoms. They are the bulk material's, and lack a thin layer's confinement, though a monolayer's are those of the lone sheet. A crystal's have r²SCAN's shift from spin–orbit coupling, which nothing else has, and a glass's lie in the tails of its bands. No energy has vibrations or temperature.", "known_errors": "Against 10 measured activation energies of H₂'s reaction with dangling bonds and of the H's loss, with zero-point terms, HSE06 was 0.35 eV off on average (16% of their size). That missed our marks, but beat predicting no change between like cases. The others' mean misses were: HISS 0.36 eV (17%), r²SCAN 0.39 eV (18%). At the Si and Ge of a channel, its barriers counted from H₂ in the gas were on average 0.33 eV too low (21%), and its energies to free an H atom 0.48 eV too high (18%). Some of the measured barriers count from H₂ dissolved in the oxide, which could move that first error by 0.1 eV (6%) either way. Those are all in Si, SiGe, SiC or SiO₂, and no other material's, passivant's or step's energy was checked. r²SCAN's anharmonic X–H stretches were on average 2.6% from 12 measured ones, some of them on free surfaces. That failed our check, as it did no better between like cases than predicting no change. Against 10 measured levels of dangling bonds at Si and SiC under SiO₂, HSE06 was 0.58 eV off on average (28% of the gap). That failed our check, as it did no better between like cases than predicting no change. On Si its +1/0 levels were on average 0.31 eV too low (28%), and its 0/−1 levels 0.13 eV too high (12%). On SiC those of a C adatom over a second-layer C, which may not be the measured centre, were 2.01 eV too high (62%). On the hollow site, which was tried afterwards, its +1/0 level was 0.43 eV too low (13%), and its 0/−1 level 0.92 eV too high (28%). Against 46 measured levels of main-group defects in bulk crystals, placed in the middle of such stacks' channels, HSE06 gave a value for 43, and was 0.13 eV off on average (7% of the gap). That missed our marks, but beat predicting no change between like cases. Against 24 measured levels of transition metals placed likewise, HSE06 was 0.18 eV off on average (13% of the gap). That passed our check. Against 9 measured levels in insulators, which are less surely assigned, HSE06 gave a value for 7, and was 0.54 eV off on average (8% of the insulator's calculated gap), mostly too low. That missed our marks, but beat predicting no change between like cases. Against 36 measured valence offsets at insulators, HSE06 was 0.73 eV off on average (36% of their size), mostly too low. That missed our marks, but beat predicting no change between like cases. HSE06's isotropic hyperfine couplings were a median of 22% from 9 measured ones. That missed our marks, but beat predicting no change between like cases. This stack's HSE06 barrier for holes from amorphous Si₃N₄ into GaN, at its (0001) face, is 0.10 eV (23%) over the median of 4 laboratories' measurements, which span 1.6 eV. This stack's HSE06 barrier for holes from GaN into amorphous Si₃N₄, at its (000-1) face, is 0.51 eV (11% of the latter layer's calculated gap) under the median of 2 laboratories' measurements. At the nitride's K centre (a dangling bond on Si with three N behind it), HSE06 had the neutral's spin on that Si, as measured, at 6 of 6 sites, and the measured negative U at 2 of 6 sites (with no value at 1). The mean of its two levels was 1.22 eV too low (27% of the gap). This is no independent check. A 4×4 k-mesh moved r²SCAN's formation energies of seven defects by up to 0.03 eV (about 1%) in a stack on Si that is 12 Å wide, and a Si vacancy's by 0.18 eV (about 5%) in one of 11 Å. The search for forms had one round unless the method says two, and it can miss a lower one, above all in a glass. After one round, a harder search put some charge over 0.1 eV lower in r²SCAN in 18 of 70 random defects, by 0.55 eV on average (19% of those formation energies) and up to 1.3. After two, a third round did so in 8 of 50 others, by 0.47 eV on average (23% of those formation energies) and up to 1.0. A state with fewer than two unpaired electrons had our DFT code's light search for lower electronic states, and its standard one lowered none of 180 such states. In 139 defects, VASP's r²SCAN levels on the same structures differed by 0.02 eV on average (0.8% of the first layer's HSE06 gap). In 73 cases drawn at random, a wider search from another seed found a passivated form over 0.1 eV lower in r²SCAN for 21, by up to 3.44 eV (74% of its binding energy). In 69 cases, VASP's r²SCAN binding energy on the same structures differed by 0.03 eV on average (0.5%).", "notes": ["The passivated site is the clean stack's own, which was built round this H.", "In each charge the search preferred forms in which the passivant stays as a cap on that atom. One with other bonds can be lower.", "The lone interstitial: In HSE06's charge +1 it brings the new bonds N5–Ga50 and N65–H293.", "In HSE06 the valence band of amorphous Si₃N₄ reaches into the gap of GaN, to 0.28 eV, so a level or a Fermi level under that lies in that band.", "With the passivant: No other charge was run, as no form had an orbital at the defect that could take one in that range. This cell can't show a shallow level."], "conventions": "Edges, levels and orbitals count from each functional's own valence edge of GaN, where that layer comes nearest to the bare defect, though a lone interstitial inside that layer counts from the edge at its own place. A built-in field makes that edge vary with depth, which moves any energy that changes the charge. A binding energy is what it takes to remove the passivant, and a reaction energy is negative where passivation gives energy off. An energy at an edge or at mid-gap has the Fermi level there in GaN, and each defect in its lowest held charge. Atoms keep their numbers in the clean stack, added ones follow those, and z runs across the layers. Each near atom is at its periodic image nearest the defect, so a bond may cross the cell's edge. An IAO charge is an atom's charge in our DFT code's intrinsic atomic orbitals.", "band_edges_eV": {"HSE06": {"GaN": {"valence": 0.0, "conduction": 3.21}, "amorphous Si₃N₄": {"valence": 0.28, "conduction": 4.72}}, "HISS": {"GaN": {"valence": 0.0, "conduction": 4.06}, "amorphous Si₃N₄": {"valence": 0.21, "conduction": 5.49}}, "TASK": {"GaN": {"valence": 0.0, "conduction": 3.11}, "amorphous Si₃N₄": {"valence": 0.36, "conduction": 4.87}}, "r²SCAN": {"GaN": {"valence": 0.0, "conduction": 2.36}, "amorphous Si₃N₄": {"valence": 0.37, "conduction": 3.92}}, "G₀W₀ from HSE06, in the bulk crystal, on HSE06's scale, with no like correction to the defect's levels": {"known_error": "G₀W₀'s edges aren't shown to be better than the hybrids'. It has no vertex terms or vibrations, its gap of Si is 1.41 eV, or 26% over the 1.12 measured at room temperature, and a start from r²SCAN made seven crystals' gaps 6 to 15% narrower.", "GaN": {"valence": -0.8, "conduction": 3.11}}}, "binding_energy_eV": {"against a free H atom": {"with both in charge 0": {"HSE06": 4.74, "HISS": 4.83, "r²SCAN": 4.62}, "at the valence edge": {"HSE06": 4.74, "HISS": 4.83, "r²SCAN": 4.62}, "at mid-gap": {"HSE06": 4.51, "HISS": 4.58, "r²SCAN": 4.35}, "at the conduction edge": {"HSE06": 2.91, "HISS": 2.55, "r²SCAN": 3.17}}, "against interstitial H, as found at one place 4.9 Å into the GaN": {"at the valence edge, where HSE06 gives that the charge +1": {"HSE06": 1.03, "r²SCAN": 1.48}, "at mid-gap, where HSE06 gives that the charge +1": {"HSE06": 2.4, "r²SCAN": 2.4}, "at the conduction edge, where HSE06 gives that the charge +1": {"HSE06": 2.4, "r²SCAN": 2.4}}}, "reaction_energy_at_mid-gap_eV": {"exchanging atoms with H₂ molecules": {"HSE06": -2.25, "HISS": -2.32, "r²SCAN": -2.02}}, "effect on the gap of GaN": {"bare, it has a deep level in the gap; with the passivant, it is neutral across the gap": ["HSE06", "HISS", "r²SCAN"]}, "lowest_held_charges_as_the_Fermi_level_rises_through_that_gap": {"bare": {"HSE06": ["0", "−1"], "HISS": ["0", "−1"], "TASK": ["0", "−1"], "r²SCAN": ["0", "−1"]}, "passivated": {"HSE06": ["0"], "HISS": ["0"], "r²SCAN": ["0"]}}, "charge_transition_levels_eV": {"bare": {"0/−1": {"HSE06": 1.38, "HISS": 1.78, "TASK": 0.91, "r²SCAN": 0.92}}, "passivated": "No deep level was found."}, "agreement_of_the_functionals": {"spread_of_the_binding_energy_at_mid-gap": "0.23 eV, or 5% of HSE06's binding energy", "all_give_the_reaction_with_the_elements_one_sign": true, "all_give_one_effect_on_the_gap": true}, "bare_at_mid-gap_in_HSE06": [{"charge": "−1", "net_spin_moment_mu_B": 0, "atoms": [{"atom": "N13", "bonds_angstrom": {"Ga26": 1.841, "Ga27": 1.842, "Ga29": 1.852}, "bond_angles_degrees": [111.8, 113.3, 115.3], "iao_charge": -0.93, "iao_charge_in_the_clean_stack": -0.83}], "largest_move_of_a_host_atom_angstrom": {"within 5 Å": 0.16, "beyond": 0.1}, "localised_orbitals": [{"eV": 0.96, "spin": "both", "filling": 1.0, "share_on_the_near_atoms": 0.86, "largest_shares": {"N13": 0.51, "N173": 0.12}}], "included_correction_for_periodic_images_eV": 0.11}], "passivated_in_HSE06": [{"charge": "0", "net_spin_moment_mu_B": 0, "atoms": [{"atom": "N13", "bonds_angstrom": {"H174": 1.023, "Ga27": 1.92, "Ga26": 1.928, "Ga29": 1.938}, "bond_angles_degrees": [101.0, 102.9, 110.9, 113.4, 113.8, 114.0], "iao_charge": -0.83, "iao_charge_in_the_clean_stack": -0.83}, {"atom": "H174", "bonds_angstrom": {"N13": 1.023}, "iao_charge": 0.3, "iao_charge_in_the_clean_stack": 0.3}], "distances_across_the_defect_angstrom": {"N13–H174": 1.02}, "largest_move_of_a_host_atom_angstrom": {"within 5 Å": 0.0, "beyond": 0.01}, "included_correction_for_periodic_images_eV": 0.0, "near_atoms_angstrom": {"N13": [0.02, -0.08, 0.5], "H174": [-0.02, 0.08, -0.5], "Ga27": [-1.28, 1.18, 1.14], "Ga29": [1.85, 0.4, 0.93], "Ga26": [-0.43, -1.88, 1.03], "N173": [0.21, 1.52, -2.03], "N246": [1.56, -1.19, -1.99], "Si230": [0.7, 0.16, -2.89], "H161": [-1.03, 2.86, -0.4], "H163": [-2.98, 0.69, -0.54], "N11": [-3.02, 0.64, 0.48], "N14": [-0.86, 2.96, 0.59], "H162": [2.19, 2.18, -0.65], "N10": [0.9, -3.03, 0.26], "H168": [-2.5, -1.1, -1.79], "N44": [1.82, 0.41, 2.89], "N42": [-1.28, 1.17, 3.04], "N41": [-0.41, -1.89, 2.95], "Ga58": [0.07, -0.1, 3.59]}}], "hydrogen's_vibrations_in_r²SCAN": {"charge": "0", "stretches_with_only_that_bond's_atoms_moving_per_cm": [{"bond": "N13–H174", "length_angstrom": 1.024, "with_H": {"harmonic": 3338, "anharmonic_fundamental": 3150}, "with_D": {"harmonic": 2439, "anharmonic_fundamental": 2339}}], "harmonic_modes_of_its_H_with_all_other_atoms_held_per_cm": [874, 1027, 3238], "their_zero_point_energy_eV": {"H": 0.319, "D": 0.225}}, "run_times": ["r²SCAN relaxation in our DFT code, 25 runs (291 to 293 atoms): 60 to 903 s each on 16 vCPUs (AMD EPYC, Intel Xeon).", "search of the defect's forms with the learned potential PET-MAD, 4 runs (291 to 293 atoms): 402 to 725 s each on 16 vCPUs (AMD EPYC, Intel Xeon).", "r²SCAN single point with a search for lower states in our DFT code, 7 runs (291 to 293 atoms): 124 to 2,299 s each on 16 vCPUs (AMD EPYC, Intel Xeon).", "r²SCAN rough single points on the proposed forms in our DFT code, 10 runs (291 to 293 atoms): 112 to 339 s each on 16 vCPUs (AMD EPYC, AMD EPYC 9755, AMD EPYC 9R45, Intel Xeon).", "HSE06 relaxation in our DFT code, 3 runs (291 to 292 atoms): 374 to 2,087 s each on 16 vCPUs (AMD EPYC, Intel Xeon).", "HSE06 single point with a search for lower states in our DFT code, 2 runs (292 atoms): 599 to 2,246 s each on 32 vCPUs (AMD EPYC, Intel Xeon).", "HSE06 relaxation in our DFT code (291 atoms): 955 s on 32 vCPUs (Intel Xeon).", "HSE06 single point with a search for lower states in our DFT code, 2 runs (291 atoms): 35 to 41 s each on one H200.", "HISS single point with a search for lower states in our DFT code, 2 runs (291 atoms): 51 to 53 s each on one H200.", "HISS single point with a search for lower states in our DFT code (292 atoms): 620 s on 32 vCPUs (AMD EPYC).", "TASK single point with a search for lower states in our DFT code, 3 runs (291 to 292 atoms): 135 to 505 s each on 16 vCPUs (AMD EPYC, Intel Xeon).", "relaxations with a learned potential, and not DFT, 7 runs (292 to 293 atoms): 7 to 16 s each on one shared H100.", "r²SCAN single point with a search for lower states in our DFT code (292 atoms): 12 s on one H100.", "HSE06 relaxation in our DFT code, 4 runs (292 to 293 atoms): 17 to 26 s each on one H100.", "HISS single point with a search for lower states in our DFT code (292 atoms): 57 s on one H100.", "r²SCAN displacements of hydrogen in our DFT code (292 atoms): 704 s on 16 vCPUs (Intel Xeon).", "r²SCAN relaxation in our DFT code, 9 runs (293 atoms): 12 to 22 s each on one H100.", "HSE06 single point with a search for lower states in our DFT code, 3 runs (293 atoms): 39 to 43 s each on one H100."]}